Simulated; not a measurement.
{"formula": "CaBiSe2F", "space_group": "P4/nmm", "property": "lattice thermal conductivity", "of": {"temperature_K": 600}, "method": {"name": "the phonons' Boltzmann equation with three-phonon, four-phonon and isotope scattering, and wave-like tunnelling between branches, on forces from r²SCAN+rVV10", "program": "The DFT code, phono3py 4.13 and FourPhonon 1.3, with our own scripts for the force constants", "known_error": "In our tests near 300 K, some in PBEsol, crystals that were too anharmonic for this method or had imaginary modes came out at 0.3 to 4 times the measured value."}, "notes": ["The crystal is taken as perfectly ordered, and any mixing of its elements on one kind of site, as in a solid solution, would usually lower the conductivity, and greatly if their masses differ widely.", "An element's sites are numbered in the order in which the structure lists them.", "Wavevectors q are in the reciprocal axes of the conventional cell.", "The vibrations are calculated without spin–orbit coupling, which can shift them with such heavy atoms.", "The remaining notes are on the crystal's structure and ground state.", "The ground state's two gaps alone don't show whether spin–orbit coupling has inverted the bands.", "Without spin–orbit coupling, the gap in r²SCAN+rVV10 of a compound of Pb, Bi or Po can be far wider than the real one, as it is in PbTe and Bi₂Te₃.", "With spin–orbit coupling a gap in r²SCAN+rVV10 is usually too narrow, unless the bands are inverted, so it needn't be nearer the real one than the gap without."], "caution": "Some of these results are doubtful; see the notes after them.", "values": {"conductivity_W_per_m_K": null}, "structure": {"origin_choice": 2, "cell": {"a": 4.04, "c": 14.39}, "sites": [["Ca", "2c", 0.25, 0.25, 0.0877], ["Bi", "2c", 0.25, 0.25, 0.64], ["Se", "2c", 0.25, 0.25, 0.398], ["Se", "2c", 0.25, 0.25, 0.8228], ["F", "2a", 0.75, 0.25, 0]], "relaxed_in": "r²SCAN+rVV10", "starting_structure": "a calculated one from the Alexandria database"}, "ground_state": {"method": "r²SCAN+rVV10", "program": "dft", "energy_above_hull_meV_per_atom": 48, "magnetic_order": "none"}, "notes_on_the_results": {"notes": ["The conductivity isn't settled, since at 600 K the calculated widths of its phonons are on average 8.0% of their frequencies, and we trust this perturbation theory only up to 8%. The fitted force constants give no imaginary phonon.", "The solution itself came to 1.30 W/(m K), as a mean over directions. That and the figures below may be far off, and count as no values. In our tests, crystals that were too anharmonic mostly came out at 0.4 to 0.9 times their measured conductivities, but CuI at 4 times. The force constants were fitted to the forces in 82 randomly displaced supercells, with Born charges found by perturbation theory with r²SCAN.", "By direction, the solution came to 1.74 W/(m K) in the plane of a and b, and 0.43 along c. The lowest isn't settled, since much of it is tunnelling between modes, which this method overestimates across weakly bound layers or chains.", "The heat capacity is 1.74 MJ/(m³ K). In displacements as large as classical thermal motion's, the cubic forces are 30% of the harmonic ones. The strongest bonds set that figure, which says little of a loosely held atom. Over all the modes, most of which carry little heat, the phonons' widths are on average 8.0% of their frequencies. Four-phonon collisions make 14% of the scattering of those that carry the heat.", "Half of the heat is carried by phonons below 53 cm⁻¹, and nine tenths below 147, in a spectrum that reaches 405. Half is carried by free paths of over 4.4 nm, in modes that hold 4.1% of the heat capacity. Half is carried by phonons that are faster than 1.9 km/s, and half by those that live longer than 2.5 ps. These medians follow whichever modes still carry the heat, so more scattering can raise them.", "By frequency, in steps of 25 cm⁻¹ from zero, the shares of the heat are 18, 30, 17, 10, 9, 9, 3, 1 and 1%, with 4% above 225. By branch, counted from the lowest at each wavevector, the first 6 carry 15, 11, 12, 7, 7 and 5%, and the other 24 together 43%.", "These are the 8 modes with the largest shares of the heat on this mesh of 1,125 wavevectors, each with its number of equivalent wavevectors, its frequency, speed and lifetime, and their joint share: branch 3 at q = (1/15, 0, 1/5), ×8, 26 cm⁻¹, 3.9 km/s, 10 ps, 2.9%; branch 3 at q = (1/15, 0, 0), ×4, 23 cm⁻¹, 4.1 km/s, 13 ps, 2.6%; branch 1 at q = (1/15, 0, 0), ×4, 4 cm⁻¹, 2.2 km/s, 32 ps, 1.9%; branch 1 at q = (1/15, 0, 1/5), ×8, 10 cm⁻¹, 2.2 km/s, 19 ps, 1.7%; branch 1 at q = (1/15, 1/15, 1/5), ×8, 14 cm⁻¹, 2.4 km/s, 12 ps, 1.1%; branch 2 at q = (1/15, 0, 1/5), ×8, 17 cm⁻¹, 2.5 km/s, 8.9 ps, 1.1%; branch 2 at q = (2/15, 1/15, 1/5), ×16, 28 cm⁻¹, 2.4 km/s, 5.7 ps, 0.9%; branch 1 at q = (2/15, 1/15, 1/5), ×16, 22 cm⁻¹, 2.1 km/s, 6.8 ps, 0.9%. The modes nearest Γ also stand for the longer waves that the mesh misses, so their shares, and those of the lowest frequencies, depend on the mesh.", "It would be 17% higher without four-phonon scattering, the same with one isotope of each element, and 5% lower by relaxation times, which treat every collision as resisting the flow. Tunnelling between modes gives 17% of it, or 0.22 W/(m K), which is left out of the shares of the heat above. Our own correction for the longest sound waves, which phono3py's mesh samples poorly, gives 5% of the conductivity. In grains of 100 nm, whose walls scatter every phonon, it is 1.20 W/(m K), or 92% as much. That includes 0.22 W/(m K) of tunnelling, which was calculated again with the walls' scattering added to the modes' widths. Of the heat in those grains, tunnelling aside, half is carried below 59 cm⁻¹ and nine tenths below 150, and the lowest three branches carry 34%. Tunnelling isn't calculated again for the mean values without four-phonon scattering and with one isotope of each element, but is held at 0.22 W/(m K).", "By the fitted force constants, the lowest optical mode at Γ is 28 cm⁻¹, moving the atoms mostly perpendicular to c, with 78% of its kinetic energy on Bi and 22% on Se (19% on Se1); and the lowest mode of the waves that double the cell, at Z, is 14 cm⁻¹, moving the atoms mostly perpendicular to c, with 64% of its kinetic energy on Bi and 36% on Se (34% on Se1). Under 40 cm⁻¹ the fit can be off by tens of cm⁻¹, and can hide a weak instability. A mode can be low because its atoms are heavy, so these shares needn't show which atom is held most loosely.", "At 600 K its phonons are strongly damped. Heat then also shifts their frequencies, which is left out, and can change the value by a third or more.", "A separate calculation of its harmonic spectrum, by frozen waves, found no imaginary mode at its own wavevectors."]}, "run_times": {"this_property": ["Drawing of randomly displaced supercells: 1 s on 4 vCPUs (Intel Xeon).", "r²SCAN+rVV10 single point, 86 runs: from 9 s (50 atoms, 2×2×2 k-mesh) to 2.0 min (50 atoms, 18 k-points) on 16 vCPUs, summing to 44 min.", "r²SCAN DFPT permittivity and Born charges with their ground state (10 atoms, 128 k-points, 432-point k-mesh for the density and further k-points of its own for the field's response): 26 s on 16 vCPUs (AMD EPYC).", "phono3py and FourPhonon, phonon Boltzmann transport with three-phonon scattering and randomly sampled four-phonon processes, after a fit of force constants to given forces (10 atoms, 1,125 three-phonon q-points): 4.1 min on 16 vCPUs (AMD EPYC).", "Together these used 13 vCPU-hours."]}}